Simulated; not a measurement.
{"material": "amorphous Hf₇₂Si₂₈ oxynitride with 18% N", "family": "amorphous high-κ oxides", "design": {"base": "Hf", "second": "Si", "second_percent": 28, "third": null, "third_percent": 0, "fourth": null, "fourth_percent": 0, "nitrogen": 18}, "nominal_atomic_percent": {"Hf": 25.4, "N": 11.65, "O": 53.07, "Si": 9.88}, "method": "One cell of this glass, which learned potentials quenched from the melt and DFT then relaxed. One cell's values scatter about the glass's. Springs kept the hot anions from pairing. So fast a quench leaves more disorder than a real glass has, and the composition may really crystallise or unmix. VASP then calculated the cells in r²SCAN+rVV10 at one k-point, without spin. A cell counts as relaxed if no force is over 0.15 eV/Å. A learned potential proposes how the ions follow a strain or a field, and directions in which it slides are pinned. That can leave one cell's modulus a fifth too high. The moduli are Voigt's averages, an upper bound. Neighbours are counted within 1.32 times the cation's usual distance to its three nearest anions, and their means are over the cations. The mean bond length averages each kind of bond's median. The formation energy is from the elements' crystals and molecules, whose runs had their own cutoff and k-meshes, with no correction. The electrons' responses are plain r²SCAN's. The spectrum is of independent electrons on a finer mesh, with the empty bands raised by HSE06's shift. Tauc's line is fitted where α is 30,000 to 200,000 per cm, and no gap is given where it ends well below the cells' lowest transitions. The index is at 633 nm, from ε∞ in a finite field, with that spectrum's dispersion.", "check_against_measurements": {"summary": "Against measurements on dense films and bulk glasses of oxides and oxynitrides, this method's mean error, and its root-mean-square error in a change, were: density 1% low and 5% (45 cases); Young's modulus 18% low and 21% (29 cases); index 1% high and 3% (34 cases); dielectric constant κ 3% low and 37% (76 cases); Tauc gap 13% low and 23% (31 cases, and 1 with no value). Over amorphous materials of all sorts, they were 1% high and 2% for 50 bond lengths, and 1% high and 13% for 53 coordination numbers. No formation energy or thermal conductivity was compared.", "properties": {"density": {"bar": "met", "least_change_taken_as_resolved": "12%"}, "Young's modulus": {"bar": "missed, with an error in a change of 21% (23% among films), against a bar of 11% and 64% for predicting no change", "least_change_taken_as_resolved": "26%"}, "refractive index": {"bar": "missed, with an error in a change of 4.1% among films, against a bar of 3.5% and 19% for predicting no change", "least_change_taken_as_resolved": "7%"}, "dielectric constant κ": {"bar": "missed, with an error in a change of 37% (45% among films), against a bar of 15% and 90% for predicting no change", "least_change_taken_as_resolved": "57%"}, "Tauc gap": {"bar": "missed, with an error in a change of 23%, against a bar of 9% and 39% for predicting no change", "least_change_taken_as_resolved": "26%"}, "mean bond length": {"bar": "missed, with an error in a change of 2.7% among films, against a bar of 2% and 22% for predicting no change", "least_change_taken_as_resolved": "4%"}, "mean coordination number": {"bar": "missed, with an error in a change of 13% (15% among films), against a bar of 10% and 69% for predicting no change", "least_change_taken_as_resolved": "17%"}}}, "atoms_in_the_cell": {"Hf": 26, "N": 12, "O": 54, "Si": 10}, "density_g_per_cm3": 7.555, "youngs_modulus_gpa": 122.189, "mean_coordination": 5.5, "mean_bond_length_angstrom": 2.027, "formation_energy_ev_per_atom": -3.087, "static_dielectric_constant": 16.005, "refractive_index": 2.037, "tauc_gap_ev": 4.294, "bulk_modulus_gpa": 102.376, "shear_modulus_gpa": 46.957, "electronic_dielectric_constant": 4.006, "hse06_gap_between_levels_at_gamma_ev": 4.134, "failures": [], "structure_from_the_learned_potential": {"cubic_cell_side_angstrom": 10.966, "positions_angstrom": {"Hf": [[0.765, 7.076, 5.618], [10.237, 2.986, 10.241], [3.01, 0.143, 5.909], [10.356, 5.224, 1.482], [5.304, 9.028, 8.077], [10.217, 7.629, 10.457], [7.436, 3.857, 3.3], [2.07, 8.702, 8.408], [6.455, 1.533, 8.813], [8.434, 6.94, 3.113], [1.782, 2.466, 2.019], [8.548, 2.731, 6.733], [3.864, 2.925, 4.227], [4.492, 4.357, 10.906], [8.537, 7.274, 7.092], [2.813, 1.05, 10.263], [10.511, 0.102, 1.704], [3.474, 3.406, 7.803], [4.071, 8.891, 10.937], [5.931, 8.124, 4.733], [2.881, 10.167, 2.484], [3.03, 6.313, 2.855], [0.737, 2.007, 7.559], [5.226, 1.431, 1.583], [3.796, 6.062, 6.094], [1.354, 5.461, 8.821]], "N": [[6.277, 0.273, 2.961], [0.316, 1.417, 3.131], [7.746, 0.97, 7.111], [1.56, 3.934, 7.501], [9.976, 1.114, 10.961], [0.84, 0.097, 5.79], [9.459, 7.063, 1.306], [5.919, 9.018, 10.121], [6.467, 10.053, 5.398], [3.995, 10.019, 4.26], [10.702, 0.044, 8.287], [4.081, 10.734, 0.88]], "O": [[9.355, 4.969, 3.153], [3.471, 2.588, 0.629], [7.761, 9.916, 0.988], [4.508, 6.646, 4.22], [2.066, 2.078, 5.067], [6.058, 5.085, 9.877], [10.212, 6.295, 6.552], [1.623, 0.662, 0.982], [10.374, 7.615, 3.976], [3.407, 8.255, 1.797], [2.78, 1.404, 7.626], [1.85, 8.112, 3.965], [8.852, 4.209, 0.456], [5.099, 7.597, 6.521], [3.45, 1.339, 2.882], [8.002, 2.501, 9.967], [0.485, 3.535, 0.98], [9.238, 9.792, 6.189], [6.914, 5.715, 2.92], [2.697, 4.068, 2.989], [10.823, 5.274, 10.144], [2.18, 6.802, 7.255], [7.772, 3.521, 5.145], [4.003, 5.691, 1.246], [9.055, 10.496, 3.001], [6.768, 3.397, 7.825], [0.747, 9.371, 2.114], [6.283, 0.733, 10.793], [3.347, 9.589, 7.104], [1.12, 7.441, 9.661], [5.522, 3.056, 3.169], [2.13, 5.812, 4.88], [7.083, 8.596, 3.011], [3.807, 7.924, 9.1], [4.773, 5.17, 7.719], [4.575, 2.441, 9.283], [1.038, 6.561, 2.101], [0.533, 8.738, 6.923], [8.182, 10.606, 9.507], [10.422, 2.268, 5.767], [2.574, 10.043, 9.83], [3.992, 4.001, 5.865], [2.997, 4.698, 9.571], [9.115, 7.645, 8.938], [10.375, 9.607, 10.691], [9.975, 2.999, 8.236], [7.691, 7.287, 5.153], [5.365, 0.019, 8.18], [1.211, 2.156, 9.627], [6.071, 3.223, 0.65], [7.353, 5.868, 7.632], [7.977, 2.401, 1.953], [7.309, 9.003, 7.51], [4.746, 1.284, 5.309]], "Si": [[7.681, 10.336, 6.556], [0.53, 1.473, 4.775], [10.713, 10.196, 6.8], [6.992, 10.203, 10.588], [7.691, 3.04, 0.488], [6.277, 4.911, 8.303], [5.432, 0.017, 4.429], [9.818, 10.865, 9.766], [0.607, 7.963, 2.91], [7.538, 10.141, 2.581]]}}, "structure_relaxed_by_dft": {"cubic_cell_side_angstrom": 10.938, "positions_angstrom": {"Hf": [[0.792, 7.091, 5.532], [10.19, 2.984, 10.199], [3.007, 0.148, 5.913], [10.338, 5.168, 1.488], [5.321, 9.007, 8.056], [10.251, 7.611, 10.453], [7.362, 3.864, 3.286], [2.099, 8.676, 8.36], [6.462, 1.519, 8.809], [8.399, 6.933, 3.233], [1.779, 2.437, 1.994], [8.523, 2.743, 6.699], [3.819, 2.908, 4.227], [4.463, 4.351, 10.864], [8.56, 7.267, 7.091], [2.798, 1.036, 10.211], [10.487, 0.06, 1.652], [3.488, 3.412, 7.803], [4.066, 8.856, 10.913], [5.846, 8.123, 4.697], [2.808, 10.066, 2.504], [2.981, 6.311, 2.86], [0.745, 2.055, 7.503], [5.177, 1.421, 1.587], [3.81, 6.037, 6.094], [1.314, 5.469, 8.745]], "N": [[6.267, 0.278, 2.962], [0.356, 1.356, 3.1], [7.744, 0.972, 7.088], [1.578, 3.948, 7.431], [9.959, 1.119, 10.899], [0.852, 0.065, 5.741], [9.773, 7.27, 1.556], [5.926, 8.997, 10.112], [6.441, 10.022, 5.415], [4.023, 9.906, 4.247], [10.665, 0.066, 8.231], [4.028, 10.689, 0.893]], "O": [[9.284, 4.965, 3.127], [3.455, 2.57, 0.629], [7.801, 9.932, 0.997], [4.488, 6.626, 4.226], [2.032, 2.083, 5.11], [6.064, 5.077, 9.871], [10.257, 6.297, 6.593], [1.585, 0.655, 0.929], [10.305, 7.53, 4.05], [3.409, 8.204, 1.789], [2.772, 1.398, 7.631], [1.718, 8.015, 3.78], [8.773, 4.315, 0.421], [5.119, 7.574, 6.51], [3.392, 1.291, 2.907], [7.989, 2.517, 9.959], [0.42, 3.496, 1.004], [9.227, 9.736, 6.16], [6.856, 5.741, 2.936], [2.658, 4.02, 2.987], [10.8, 5.321, 10.174], [2.212, 6.787, 7.241], [7.723, 3.558, 5.133], [3.973, 5.649, 1.251], [9.062, 10.488, 3.036], [6.763, 3.372, 7.823], [0.713, 9.308, 2.033], [6.248, 0.74, 10.803], [3.371, 9.561, 7.068], [1.134, 7.451, 9.632], [5.478, 3.02, 3.16], [2.154, 5.79, 4.872], [7.088, 8.585, 3.011], [3.831, 7.905, 9.07], [4.801, 5.158, 7.705], [4.572, 2.448, 9.284], [1.062, 6.351, 2.086], [0.561, 8.714, 6.89], [8.125, 10.643, 9.47], [10.366, 2.235, 5.729], [2.58, 10.018, 9.776], [4.004, 3.973, 5.865], [2.972, 4.714, 9.509], [9.084, 7.588, 8.976], [10.328, 9.593, 10.612], [9.951, 3.038, 8.194], [7.665, 7.288, 5.171], [5.335, 0.031, 8.179], [1.202, 2.186, 9.584], [6.035, 3.232, 0.68], [7.402, 5.827, 7.618], [7.998, 2.455, 1.94], [7.327, 8.987, 7.52], [4.709, 1.261, 5.281]], "Si": [[7.679, 10.308, 6.538], [0.517, 1.441, 4.744], [10.699, 10.163, 6.763], [6.981, 10.191, 10.587], [7.651, 3.1, 0.487], [6.302, 4.899, 8.298], [5.42, 10.937, 4.42], [9.78, 10.861, 9.7], [0.334, 7.803, 2.68], [7.548, 10.138, 2.598]]}}, "run_times": ["melt and quench on the learned potential PET-MAD-S 1.6 (with VASP's single points, to correct its pressure), 6 runs (102 atoms): 6,041 to 6,785 s each on 4 vCPUs (AMD EPYC).", "r²SCAN+rVV10 relaxation in VASP, 6 runs (102 atoms): 452 to 804 s each on 16 vCPUs (AMD EPYC, Intel Xeon).", "r²SCAN response to a field in VASP, 4 runs (102 atoms): 823 to 1,885 s each on 16 vCPUs (AMD EPYC, Intel Xeon).", "r²SCAN+rVV10 force constants in VASP, 4 runs (102 atoms): 500 to 725 s each on 16 vCPUs (AMD EPYC, Intel Xeon).", "r²SCAN+rVV10 elastic constants in VASP, 6 runs (102 atoms): 852 to 1,922 s each on 16 vCPUs (AMD EPYC).", "HSE06 levels in VASP, 4 runs (102 atoms): 266 to 299 s each on 16 vCPUs (AMD EPYC).", "r²SCAN optical spectrum in VASP, 4 runs (102 atoms): 522 to 817 s each on 16 vCPUs (AMD EPYC)."]}